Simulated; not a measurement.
{"formula": "La3Co4Sn13", "space_group": "Pm-3n", "property": "orbital make-up of the electronic states", "method": {"name": "r²SCAN, with Löwdin's projections of the states", "program": "our DFT code", "known_error": "In our tests on 61 crystals, our DFT code and VASP agreed within 0.05 eV on a centre and 1 point on a share nine times in ten, but another choice of orbitals often changes a share by 10 to 60% of itself, and typically moves a centre by 0.1 eV, or by 0.3 for an early metal's d and 0.7 for a metal's p."}, "notes": ["Our DFT code projects the states on free atoms' orbitals, made orthogonal by Löwdin's method, and our own script averages over energy, so counts and shares are approximate.", "A shell's centre is the mean energy of the middle 80% of its filled states, over all its element's atoms, and its marks are the means around their 10% and 90% points. Its count includes its share of the bonds, so a formally empty shell has one too.", "Energies are from the Fermi level, and states are counted down to −12 eV, or −17 for La 5d, Sn 5s and Sn 5p. A shell may have gaps between its marks, so its centre is a mean and needn't be a level. Weight in a distant band can pull a mark far out, and the centre too.", "Densities of states are of both spins, and are converged to about 5%, except beside narrow peaks and in dips. Those at the Fermi level are averaged over about 0.1 eV, so beside a steep edge they take in its tail.", "The rest of the states lies in shells that aren't named, such as most elements' outer s, or in no orbital, as between the atoms. Most metals' empty p shells aren't projected on, so their neighbours' counts and shares take in part of that weight.", "The d shell of La is wide enough to take in part of the neighbours' states, so its weight in the filled states and at the Fermi level can be too high.", "The f shell of La is empty in the free atom, so its count is mixed in from other states, and its weight in the filled states and at the Fermi level depends much on the projection.", "These states are calculated without spin–orbit coupling, which would split Sn 5p.", "The remaining notes are on the crystal's structure and ground state.", "r²SCAN puts the magnetic metals Cr, Fe and Co too low in energy beside many of their compounds, so one that has been made can seem unstable, most of all where that element is among its competing phases. r²SCAN puts grey tin, the reference for Sn, about 0.1 eV per atom too far below white tin, the metal (against the real difference in Mehl et al., arXiv:2010.07168). So a metal's formation energy can be about 0.1 eV too high for each Sn atom, as our fit to measured intermetallics also finds, with a wide scatter. That changes its energy above the hull only where elemental Sn is a competing phase."], "values": {"filled_shells": {"La 5d": {"electrons_per_atom": 2.4, "centre_eV": -2.93, "lower_mark_eV": -7.7, "upper_mark_eV": -0.7}, "La 4f": {"electrons_per_atom": 0.2, "centre_eV": -1.56, "lower_mark_eV": -4.8, "upper_mark_eV": -0.2}, "Co 3d": {"electrons_per_atom": 8.0, "centre_eV": -1.57, "lower_mark_eV": -2.8, "upper_mark_eV": -0.8}, "Sn 5s": {"electrons_per_atom": 1.5, "centre_eV": -7.21, "lower_mark_eV": -9.9, "upper_mark_eV": -2.8}, "Sn 5p": {"electrons_per_atom": 2.5, "centre_eV": -3.12, "lower_mark_eV": -7.7, "upper_mark_eV": -0.8}}, "states_at_the_fermi_level_per_eV_per_atom": 0.35, "mean_states_per_eV_per_atom_in_ranges_from_the_fermi_level": {"−1.5 to 0 eV": 0.87, "−0.3 to 0 eV": 0.48, "0 to 0.3 eV": 0.32, "0 to 1.5 eV": 0.54}, "shares_at_the_fermi_level_percent": {"Sn 5p": 43, "Co 3d": 25, "La 5d": 15, "Sn 5s": 7, "La 4f": 3, "the rest": 6}, "states_at_the_fermi_level_per_eV_per_atom_of_its_element": {"La 5d": 0.35, "La 4f": 0.077, "Co 3d": 0.45, "Sn 5s": 0.04, "Sn 5p": 0.23}}, "structure": {"cell": {"a": 9.64}, "sites": [["La", "6c", 0.25, 0, 0.5], ["Co", "8e", 0.25, 0.25, 0.25], ["Sn", "2a", 0, 0, 0], ["Sn", "24k", 0, 0.1578, 0.301]], "relaxed_in": "r²SCAN", "starting_structure": "a measured one from the Crystallography Open Database"}, "ground_state": {"method": "r²SCAN", "program": "our DFT code", "energy_above_hull_meV_per_atom": 25, "magnetic_order": "none"}, "notes_on_the_results": {"notes": ["Within 1.5 eV of the Fermi level the density of states, per eV and atom and averaged over about 0.1 eV, is highest (1.57) at the lower end of that range. Within 1.5 eV of the Fermi level it is lowest (0.21) at +0.15 eV."]}, "run_times": {"this_property": ["Our DFT code, r²SCAN single point with density of states (40 atoms, 4×4×4 k-mesh, 7×7×7 k-mesh for the density of states): 99 s on 16 vCPUs (AMD EPYC)."]}}